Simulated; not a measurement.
{"formula": "Zr4FeN2", "space_group": "Cmcm", "property": "altermagnetism and spin splitting", "method": {"name": "r²SCAN", "program": "dft", "known_error": "Its classing of a given order agreed with a second analysis for all 137 antiferromagnets in our tests, so it is as sure as the calculated order and structure."}, "notes": ["The remaining notes are on the crystal's structure and ground state.", "r²SCAN can give a metal moments that are too large, or that the real one lacks, and can choose the wrong order."], "structure": {"cell": {"a": 3.3, "b": 11.034, "c": 11.639}, "sites": [["Zr", "4a", 0, 0, 0], ["Zr", "4c", 0, 0.4321, 0.25], ["Zr", "8f", 0, 0.2691, 0.6113], ["Fe", "4c", 0, 0.1088, 0.25], ["N", "8f", 0, 0.3668, 0.0582]], "relaxed_in": "r²SCAN", "starting_structure": "a calculated one from the Alexandria database"}, "values": {"is_altermagnet": false, "largest_spin_moment_within_a_sphere_μB": 1.82}, "ground_state": {"method": "r²SCAN", "program": "dft", "energy_above_hull_meV_per_atom": 46, "magnetic_order": "antiferromagnetic"}, "notes_on_the_results": {"notes": ["In the calculated order, spins are parallel out to 3.30 Å, and opposed in all of the Fe–Fe pairs at 5.76 Å and in all at 6.30 Å. The real crystal's pattern can be another.", "It isn't an altermagnet, since a translation takes one spin's atoms to the other's, which makes the two spins' bands the same at every k-point. None of the orders that were searched is one."]}}